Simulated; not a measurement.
{"formula": "Ti2N2BrCl", "space_group": "Pmm2", "property": "orbital make-up of the electronic states", "method": {"name": "r²SCAN+rVV10, with Löwdin's projections of the states", "program": "our DFT code", "known_error": "In our tests on 61 crystals, our DFT code and VASP agreed within 0.05 eV on a centre and 1 point on a share nine times in ten, but another choice of orbitals often changes a share by 10 to 60% of itself, and typically moves a centre by 0.1 eV, or by 0.3 for an early metal's d and 0.7 for a metal's p."}, "notes": ["Our DFT code projects the states on free atoms' orbitals, made orthogonal by Löwdin's method, and our own script averages over energy, so counts and shares are approximate.", "A shell's centre is the mean energy of the middle 80% of its filled states, over all its element's atoms, and its marks are the means around their 10% and 90% points. Its count includes its share of the bonds, so a formally empty shell has one too.", "What a shell has below the lowest energy that is counted, as in the 2s bands of N, O and F, is left out, so its count can be short.", "Energies are from the valence-band top, and states are counted down to −12 eV. A shell may have gaps between its marks, so its centre is a mean and needn't be a level. Weight in a distant band can pull a mark far out, and the centre too.", "The shares of the highest filled and the lowest empty state are means over any states that are degenerate with them. Those within 0.3 eV can differ, since a flatter band nearby can outweigh that state.", "The rest of the states lies in shells that aren't named, such as most elements' outer s, or in no orbital, as between the atoms. Most metals' empty p shells aren't projected on, so their neighbours' counts and shares take in part of that weight.", "These states are calculated without spin–orbit coupling, which would split Br 4p."], "caution": "The crystal's structure or ground state is in some doubt; see the notes after the results.", "structure": {"cell": {"a": 3.304, "b": 3.917, "c": 8.07}, "sites": [["Ti", "1a", 0, 0, 0], ["Ti", "1d", 0.5, 0.5, 0.1891], ["N", "1b", 0, 0.5, 0.0503], ["N", "1c", 0.5, 0, 0.1391], ["Br", "1b", 0, 0.5, 0.4349], ["Cl", "1c", 0.5, 0, 0.7734]], "relaxed_in": "r²SCAN+rVV10", "starting_structure": "a calculated one from the Open Quantum Materials Database"}, "values": {"filled_shells": {"Ti 3d": {"electrons_per_atom": 2.2, "centre_eV": -3.5, "lower_mark_eV": -4.9, "upper_mark_eV": -1.6}, "N 2p": {"electrons_per_atom": 4.1, "centre_eV": -3.27, "lower_mark_eV": -5.0, "upper_mark_eV": -1.2}, "Br 4p": {"electrons_per_atom": 5.3, "centre_eV": -2.39, "lower_mark_eV": -4.1, "upper_mark_eV": -1.1}, "Cl 3p": {"electrons_per_atom": 5.4, "centre_eV": -3.02, "lower_mark_eV": -4.4, "upper_mark_eV": -1.7}}, "shares_within_0.3_eV_of_the_valence_band_top_percent": {"N 2p": 83, "Ti 3d": 13, "Br 4p": 2, "the rest": 2}, "shares_within_0.3_eV_of_the_conduction_band_bottom_percent": {"Ti 3d": 91, "N 2p": 7, "Br 4p": 1, "the rest": 1}, "shares_of_the_highest_filled_state_percent": {"N 2p": 90, "Ti 3d": 7, "the rest": 2}, "shares_of_the_lowest_empty_state_percent": {"Ti 3d": 99, "the rest": 1}}, "ground_state": {"method": "r²SCAN+rVV10", "program": "our DFT code", "energy_above_hull_meV_per_atom": 2, "magnetic_order": "none"}, "notes_on_the_results": {"notes": ["The remaining notes are on the crystal's structure and ground state.", "At its size, the gap in r²SCAN+rVV10 is typically 20 to 40% too narrow, by our tests, and can be under half the real one."]}, "run_times": {"this_property": ["Our DFT code, r²SCAN+rVV10 single point with density of states (6 atoms, 288 k-points, 1,666-point k-mesh for the density of states): 13 s on 16 vCPUs (AMD EPYC)."]}}